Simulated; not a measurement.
{"formula": "K(HF)(H2PO4)", "space_group": "P2_1/c", "property": "lattice thermal conductivity", "of": {"temperature_K": 600}, "method": {"name": "the phonons' Boltzmann equation with three-phonon, four-phonon and isotope scattering, and wave-like tunnelling between branches, on forces from r²SCAN", "program": "The DFT code, phono3py 4.13 and FourPhonon 1.3, with our own scripts for the force constants", "known_error": "In our tests near 300 K, some in PBEsol, crystals that were too anharmonic for this method or had imaginary modes came out at 0.3 to 4 times the measured value."}, "notes": ["An element's sites are numbered in the order in which the structure lists them.", "Wavevectors q are in the reciprocal axes of the conventional cell.", "The remaining notes are on the crystal's structure and ground state.", "The gap in r²SCAN is typically 20 to 30% too narrow, by our tests."], "caution": "Some of these results are doubtful; see the notes after them.", "structure": {"cell": {"a": 6.166, "b": 12.117, "c": 6.985, "beta": 115.51}, "sites": [["K", "4e", 0.1417, 0.1326, 0.386], ["H", "4e", 0.0264, 0.6139, 0.7045], ["H", "4e", 0.4558, 0.7075, 0.2823], ["H", "4e", 0.4711, 0.5192, 0.3106], ["P", "4e", 0.3496, 0.6407, 0.5927], ["O", "4e", 0.0995, 0.6671, 0.5687], ["O", "4e", 0.3667, 0.6208, 0.3856], ["O", "4e", 0.4456, 0.5366, 0.7411], ["O", "4e", 0.475, 0.2386, 0.7889], ["F", "4e", 0.0262, 0.0752, 0.6934]], "relaxed_in": "r²SCAN", "starting_structure": "a measured one from the Crystallography Open Database"}, "values": {"conductivity_W_per_m_K": null}, "ground_state": {"method": "r²SCAN", "program": "dft", "energy_above_hull_meV_per_atom": 0, "magnetic_order": "none"}, "notes_on_the_results": {"notes": ["The conductivity isn't settled, since at 600 K the calculated widths of its phonons are on average 36.1% of their frequencies, counting none as over 100%, and we trust this perturbation theory only up to 8%. Without four-phonon scattering, whose calculated rates are unsure once they are so high, the mean width would be 9.9%. The fitted force constants give no imaginary phonon.", "The solution itself came to 1.43 W/(m K), as a mean over directions. That and the figures below may be far off, and count as no values. In our tests, crystals that were too anharmonic mostly came out at 0.4 to 0.9 times their measured conductivities, but CuI at 4 times. The force constants were fitted to the forces in 70 randomly displaced supercells, with Born charges found by perturbation theory with r²SCAN.", "By direction, the solution came to 1.56 W/(m K) along a, 1.46 along b and 1.91 along c, and its principal values are 0.66, 1.46 and 2.18. The lowest lies 25° from the normal to b and c.", "The heat capacity is 2.64 MJ/(m³ K). In displacements as large as classical thermal motion's, the cubic forces are 23% of the harmonic ones. The strongest bonds set that figure, which says little of a loosely held atom. Over all the modes, most of which carry little heat, the phonons' widths are on average 36.1% of their frequencies, and would be 9.9% without four-phonon scattering. Four-phonon collisions make 54% of the scattering of those that carry the heat.", "Half of the heat is carried by phonons below 41 cm⁻¹, and nine tenths below 529, in a spectrum that reaches 3073 and whose widest gap runs from 1335 to 2302. Half is carried by free paths of over 0.67 nm, in modes that hold 1.0% of the heat capacity. Half is carried by phonons that are faster than 1.8 km/s, and half by those that live longer than 0.36 ps. These medians follow whichever modes still carry the heat, so more scattering can raise them. Those figures are of the mean over directions. In the worst one, half of the heat is carried by modes that hold 0.46% of the heat capacity, and the carriers' velocities have a median component that way of 1.2 km/s, and their lifetimes a median of 0.45 ps. In the best, those are 0.55%, 1.5 km/s and 0.36 ps.", "By frequency, in steps of 200 cm⁻¹ from zero, the shares of the heat are 78, 9, 6, 0, 2 and 4%, with 2% above 1200. By branch, counted from the lowest at each wavevector, the first 6 carry 21, 23, 13, 3, 3 and 1%, and the other 114 together 37%.", "These are the 8 modes with the largest shares of the heat on this mesh of 105 wavevectors, each with its number of equivalent wavevectors, its frequency, speed and lifetime, and their joint share: branch 3 at q = (0, 1/3, 0), ×2, 27 cm⁻¹, 2.5 km/s, 2.0 ps, 4.7%; branch 2 at q = (1/7, 0, 0), ×2, 21 cm⁻¹, 2.7 km/s, 1.8 ps, 4.2%; branch 1 at q = (1/7, 0, 0), ×2, 14 cm⁻¹, 1.9 km/s, 2.9 ps, 3.4%; branch 1 at q = (1/7, 1/3, 0), ×4, 25 cm⁻¹, 2.1 km/s, 1.1 ps, 3.3%; branch 2 at q = (0, 0, 1/5), ×2, 25 cm⁻¹, 2.3 km/s, 1.7 ps, 3.2%; branch 2 at q = (1/7, 0, −1/5), ×2, 27 cm⁻¹, 2.1 km/s, 1.5 ps, 2.5%; branch 2 at q = (2/7, 1/3, −1/5), ×4, 37 cm⁻¹, 2.1 km/s, 0.90 ps, 2.0%; branch 2 at q = (1/7, 0, 1/5), ×2, 30 cm⁻¹, 2.1 km/s, 1.6 ps, 1.9%. The modes nearest Γ also stand for the longer waves that the mesh misses, so their shares, and those of the lowest frequencies, depend on the mesh. The four-phonon rates are sampled at random, so the lifetime and share of a mode that is scattered mostly that way can be far off.", "It would be 11% higher without four-phonon scattering, the same with one isotope of each element, and the same by relaxation times. Tunnelling between modes gives 94% of it, or 1.3 W/(m K), which is left out of the shares of the heat above. In grains of 100 nm, whose walls scatter every phonon, it is 1.43 W/(m K), or 100% as much. That includes 1.3 W/(m K) of tunnelling, which was calculated again with the walls' scattering added to the modes' widths. Of the heat in those grains, tunnelling aside, half is carried below 42 cm⁻¹ and nine tenths below 532, and the lowest three branches carry 56%. With tunnelling, the conductivity within such a grain is 1.56 W/(m K) along a, 1.46 along b and 1.91 along c. Tunnelling isn't calculated again for the mean values without four-phonon scattering and with one isotope of each element, but is held at 1.3 W/(m K).", "By the fitted force constants, the lowest optical mode at Γ is 44 cm⁻¹, with 37% of its kinetic energy on O (17% on O4), 33% on K, 16% on F and 13% on P; and the lowest mode of the waves that double the cell, at q = (0, 1/2, 0), is 22 cm⁻¹, with 41% of its kinetic energy on O (11% on O1 and 10% on O3), 26% on K, 19% on P and 13% on F. Under 40 cm⁻¹ the fit can be off by tens of cm⁻¹, and can hide a weak instability. A mode can be low because its atoms are heavy, so these shares needn't show which atom is held most loosely.", "At 600 K its phonons are strongly damped. Heat then also shifts their frequencies, which is left out, and can change the value by a third or more. The widths and the four-phonon share may be too high, and the conductivity too low, since the crystal has stiff bonds, with phonons up to 3073 cm⁻¹, and where such bonds swing, as in a molecular ion, this method can overstate four-phonon scattering. Hydrogen's zero-point motion is large, and its effect on the force constants is left out. In our test, r²SCAN gave LiH 1.5 times its measured conductivity, and NaH 3 times a pressed pellet's.", "A separate calculation of its harmonic spectrum, by frozen waves, found no imaginary mode at its own wavevectors."]}, "run_times": {"this_property": ["Drawing of randomly displaced supercells: 5 s on 4 vCPUs (AMD EPYC).", "r²SCAN single point, 74 runs: from 6 s (120 atoms, 2 k-points) to 24 s (200 atoms, 4 k-points) on 16 vCPUs (AMD EPYC), summing to 16 min.", "r²SCAN DFPT permittivity and Born charges with their ground state (40 atoms, 20 k-points, further k-points of its own for the field's response): 24 s on 16 vCPUs (AMD EPYC).", "phono3py and FourPhonon, phonon Boltzmann transport with three-phonon scattering and randomly sampled four-phonon processes, after a fit of force constants to given forces (40 atoms, 105 three-phonon q-points): 14 min on 16 vCPUs (Intel Xeon).", "Together these used 8.3 vCPU-hours."]}}